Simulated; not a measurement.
{"material": "I4/mmm NbGa₃(101) on P6₂22 NbSi₂(10-11)", "family": "joints between two conductors", "design": {"substrate": "NbSi2", "film": "NbGa3", "fit": 1}, "method": "One abrupt interface between two stoichiometric slabs in vacuum, at 0 K, with the film strained to the substrate. Indices are on the axes of each space group's standard setting. Each crystal was relaxed beforehand in r²SCAN+rVV10 in VASP. The learned potential PET-MAD ranked its faces and endings, and with D3 chose the arrangement, and but for magnetic metals and some other magnets set the film's thinning and inner displacements and each slab's far face, which DFT holds as they are. r²SCAN+rVV10 in our DFT code (PAW, 480 eV, dipole correction) relaxed up to 6 Å on each side of the interface, and the same atoms of each slab alone, for up to three pairs of endings. The values are those of the pair with the highest work of separation less the cost of its two cuts, which is the potential's less what the bare slabs gain in DFT.", "check_against_measurements": {"summary": "The works were compared with published values for 30 pairs. The 6 pairs of solid elements, whose values rest on estimated surface energies, were 0.27 J/m² off (root mean square), but the 24 of a metal on a carbide, nitride or boride, mostly measured as liquid drops and then raised by 28% (the median by which the solid metals' calculated surface energies exceed their liquids' measured surface tensions), were 1.3 J/m² too high on average, and their differences hardly beat predicting none (1.15 against 1.26 J/m²). The work functions of 41 faces, nearly all of elements, were 0.31 eV off, and 0.11 eV too low on average. Works between other compounds, and the distance, are unchecked. About a fifth of the library was added after this comparison: most of its magnets, ordered alloys and semimetals, every crystal of over 24 atoms, and those with Pr, Nd or a noble gas.", "properties": {"work of separation": {"bar": "missed, with an error in a change of 1.18 J/m², against a bar of 0.45 and 1.44 for predicting no change", "least_change_taken_as_resolved": "1.45 J/m²"}, "contact potential": {"bar": "missed, with an error in a change of 0.41 eV, against a bar of 0.30 and 0.82 for predicting no change", "least_change_taken_as_resolved": "0.45 eV"}}}, "warnings": ["Nothing tests how far the two crystals would react in time, or whether this interface could be grown. Other faces, endings or oxygen contents can give very different values."], "caution": "Some of these results are doubtful; see the notes after them.", "substrate": {"formula": "NbSi2", "space_group": "P6_222", "lattice_lengths_A": [4.785, 4.785, 6.576], "face": "(10-11)", "cells_in_the_ending": 1, "outer_planes_before_relaxing": "Si, NbSi at 0.5 Å, Nb at 1.1 Å, NbSi at 1.7 Å", "on_the_relaxed_bare_face": "each element's outermost atom lies at a depth of 0.0 Å for Si and 0.5 Å for Nb", "bare_work_function_eV": 4.56}, "film": {"formula": "NbGa3", "space_group": "I4/mmm", "lattice_lengths_A": [3.779, 3.779, 8.69], "face": "(101)", "cells_in_the_ending": 1, "outer_planes_before_relaxing": "Ga, Nb at 0.9 Å, Ga at 1.7 Å, Ga at 2.6 Å", "on_the_relaxed_bare_face": "each element's outermost atom lies at a depth of 0.0 Å for Ga and 0.9 Å for Nb", "note": "The lattice lengths are the unstrained crystal's, and the bare levels the strained film's.", "bare_work_function_eV": 4.52}, "fit": "6 cells of NbGa₃(101) on 3 of NbSi₂(10-11), with [11-1] along [1-10-1], in 111.6 Å² and 204 atoms; the film is strained by +3.8% and +0.1% in the plane and −0.9% along its normal", "values": {"work_of_separation_J_per_m2": 3.05, "shortest_distance_across_A": 2.36, "contact_potential_eV": -0.04}, "standard_errors": {}, "definitions": {"work_of_separation_J_per_m2": "The energy to part the interface into two relaxed slabs, with the film still strained.", "shortest_distance_across_A": "The shortest distance between an atom of the substrate and one of the film.", "contact_potential_eV": "The film's work function less the substrate's, on the bare faces that join."}, "search": ["the learned potential PET-MAD, with D3's dispersion, relaxed 120 placings of 6 pairs of endings, and has a work of separation of 3.48 J/m² for this one", "NbSi₂ ends, before relaxing and in one cell of its face, in Si, NbSi at 0.5 Å, Nb at 1.1 Å, NbSi at 1.7 Å", "NbGa₃ ends, before relaxing and in one cell of its face, in Ga, Nb at 0.9 Å, Ga at 1.7 Å, Ga at 2.6 Å"], "other_endings": ["in the same DFT with NbSi₂ ending in Si₂, Si at 0.7 Å, NbSi at 1.2 Å, Nb at 1.8 Å, which ranks 0.11 J/m² behind: contact potential −0.56 eV and work of separation 2.95 J/m², with a bare work function of 5.08 eV for NbSi₂ and Ga–Si nearest across (its joined cell's furthest atom, of Si, moved 2.56 Å; less sure, for a rearranged joined cell and the start of a reaction or of mixing)", "in the same DFT with NbSi₂ ending in Si, Si at 0.7 Å, NbSi at 1.2 Å, Nb at 1.8 Å (the cut goes through a plane of Si₂, and leaves it partly filled, with Si), which ranks 0.17 J/m² behind: contact potential −0.22 eV and work of separation 2.75 J/m², with a bare work function of 4.74 eV for NbSi₂ and Nb–Si nearest across (its joined cell's furthest atom, of Si, moved 1.96 Å; less sure, for a rearranged joined cell)"], "bonding": "shortest distance across 2.36 Å (Ga–Si, the film's atom first); contacts within 1.17 times their covalent radii and 0.7 Å of both atoms' shortest: Ga–Si 4.5 per nm² at 2.36–2.48 Å, Nb–Si 7.2 per nm² at 2.51–2.83 Å, Ga–Nb 9.9 per nm² at 2.64–2.99 Å, Nb–Nb 3.6 per nm² at 2.92–3.70 Å", "structure": {"cell_A": [[-7.177, -7.772, 0.0], [7.177, -7.772, 0.0], [0.0, 0.0, 40.32]], "symbols": "Si Si Si Si Nb Nb Nb Si Si Si Si Si Si Nb Nb Nb Si Si Si Si Si Si Nb Nb Nb Si Si Si Si Si Si Nb Nb Nb Si Si Si Si Si Si Nb Nb Nb Si Si Si Si Si Si Nb Nb Nb Si Si Si Si Si Si Nb Nb Nb Si Si Si Si Si Si Nb Nb Nb Si Si Si Si Si Si Nb Nb Nb Si Si Si Si Si Si Nb Nb Nb Si Si Si Si Si Si Nb Nb Nb Si Si Si Si Si Si Nb Nb Nb Si Si Ga Ga Nb Ga Ga Ga Nb Ga Ga Ga Nb Ga Ga Ga Nb Ga Ga Ga Nb Ga Ga Ga Nb Ga Ga Ga Nb Ga Ga Ga Nb Ga Ga Ga Nb Ga Ga Ga Nb Ga Ga Ga Nb Ga Ga Ga Nb Ga Ga Ga Nb Ga Ga Ga Nb Ga Ga Ga Nb Ga Ga Ga Nb Ga Ga Ga Nb Ga Ga Ga Nb Ga Ga Ga Nb Ga Ga Ga Nb Ga Ga Ga Nb Ga Ga Ga Nb Ga Ga Ga Nb Ga Ga Ga Nb Ga", "substrate_atoms": 108, "positions_from_the_learned_potential_A": [[3.63, -8.09, 6.7], [2.86, -10.37, 6.58], [-2.25, -5.65, 7.25], [-1.3, -2.54, 8.03], [1.23, -7.78, 7.82], [0.04, -4.75, 8.32], [3.61, -9.56, 9.06], [-1.18, -6.98, 9.02], [-2.39, -4.12, 9.45], [1.26, -6.29, 10.08], [6.06, -8.82, 10.19], [-0.01, -3.28, 10.76], [3.53, -8.12, 11.31], [-1.19, -5.51, 11.3], [4.78, -10.34, 11.88], [1.2, -7.38, 12.47], [1.14, -4.77, 12.49], [0.0, -1.86, 13.0], [-1.14, -4.07, 13.61], [-1.14, -6.62, 13.66], [4.78, -8.83, 14.28], [1.13, -5.94, 14.78], [3.59, -11.08, 14.81], [-0.01, -0.36, 15.36], [-1.21, -5.18, 15.98], [-1.27, -2.54, 15.99], [0.02, -7.42, 16.53], [3.61, -9.62, 17.18], [1.25, -4.47, 17.2], [-2.39, -6.63, 17.84], [-1.25, -3.67, 18.2], [5.93, -8.88, 18.29], [-0.05, -5.93, 18.88], [3.61, -10.73, 19.55], [3.62, -8.08, 19.46], [-2.74, -5.64, 20.15], [-5.94, -8.09, 6.7], [0.47, -2.6, 6.58], [2.54, -5.65, 7.25], [-3.69, -10.32, 8.03], [6.01, -7.78, 7.82], [-2.35, -12.52, 8.32], [1.21, -1.79, 9.06], [3.6, -6.98, 9.02], [2.39, -4.12, 9.45], [-1.13, -14.06, 10.08], [-3.51, -8.82, 10.19], [-2.4, -11.05, 10.76], [-6.04, -8.12, 11.31], [3.59, -5.51, 11.3], [-4.78, -10.34, 11.88], [5.98, -7.38, 12.47], [-1.25, -12.54, 12.49], [-2.39, -9.63, 13.0], [3.64, -4.07, 13.61], [3.64, -6.62, 13.66], [-4.78, -8.83, 14.28], [-1.25, -13.7, 14.76], [1.19, -3.33, 14.78], [-2.39, -8.12, 15.36], [3.58, -5.2, 15.95], [-3.63, -10.33, 15.9], [4.78, -7.44, 16.49], [1.26, -1.98, 17.01], [-1.09, -12.16, 17.06], [2.39, -6.59, 17.91], [-3.66, -11.44, 18.08], [-3.54, -8.91, 18.17], [4.86, -5.81, 18.76], [1.24, -2.96, 19.44], [-5.98, -8.24, 18.87], [3.62, -4.21, 20.34], [-1.16, -8.09, 6.7], [-1.92, -10.37, 6.58], [0.15, -13.42, 7.25], [1.09, -10.32, 8.03], [-3.56, -7.78, 7.82], [2.43, -12.52, 8.32], [-1.18, -9.56, 9.06], [-5.97, -6.98, 9.02], [-0.0, -11.89, 9.45], [-3.53, -6.29, 10.08], [1.27, -8.82, 10.19], [2.39, -11.05, 10.76], [-1.25, -8.12, 11.31], [1.2, -13.28, 11.3], [-0.0, -10.34, 11.88], [-3.59, -7.38, 12.47], [-3.64, -4.77, 12.49], [2.39, -9.63, 13.0], [1.25, -11.84, 13.61], [-5.92, -6.62, 13.66], [-0.0, -8.83, 14.28], [-3.63, -5.91, 14.76], [-1.18, -11.08, 14.75], [2.39, -8.12, 15.4], [1.22, -12.95, 15.94], [1.17, -10.33, 16.0], [-4.79, -7.43, 16.45], [-1.12, -9.6, 17.02], [-3.53, -4.4, 17.21], [-0.06, -14.35, 17.75], [1.19, -11.47, 18.25], [1.18, -8.88, 18.36], [-4.82, -5.97, 18.8], [-1.19, -10.74, 19.23], [-1.15, -8.12, 19.5], [0.15, -12.94, 19.93], [-0.87, -5.75, 33.74], [1.53, -4.79, 33.13], [0.47, -2.4, 32.15], [-0.56, -5.0, 31.23], [1.98, -3.75, 30.45], [0.94, -6.39, 29.58], [-0.09, -3.85, 28.71], [-1.13, -6.48, 27.84], [1.41, -5.21, 26.99], [0.34, -2.66, 26.15], [-0.68, -5.32, 25.31], [1.94, -4.08, 24.52], [0.89, -6.65, 23.56], [-0.09, -4.06, 22.89], [-1.1, -1.58, 21.86], [1.33, -5.42, 21.06], [-4.46, -9.64, 33.74], [-2.06, -8.68, 33.13], [-3.12, -6.28, 32.15], [-4.15, -8.89, 31.23], [-1.6, -7.64, 30.45], [-2.65, -10.28, 29.58], [-3.68, -7.73, 28.71], [-4.72, -10.36, 27.84], [-2.17, -9.1, 26.99], [-3.21, -6.54, 26.12], [-4.24, -9.17, 25.32], [-1.65, -7.91, 24.45], [-2.65, -10.49, 23.64], [-3.7, -7.88, 22.8], [-4.92, -5.45, 21.82], [-2.57, -9.35, 21.07], [2.72, -7.05, 33.74], [5.12, -6.09, 33.13], [-3.12, -11.47, 32.15], [3.03, -6.3, 31.23], [-1.6, -12.82, 30.45], [4.52, -7.69, 29.58], [3.49, -5.14, 28.71], [2.46, -7.77, 27.84], [5.0, -6.51, 26.99], [-3.18, -11.73, 26.16], [2.94, -6.61, 25.31], [-1.68, -13.14, 24.39], [4.41, -8.03, 23.51], [3.37, -5.48, 22.75], [2.42, -2.87, 22.12], [5.03, -6.92, 21.14], [2.72, -12.23, 33.74], [-2.06, -3.5, 33.13], [4.05, -8.87, 32.15], [3.03, -11.48, 31.23], [-1.6, -2.46, 30.45], [-2.65, -5.1, 29.58], [3.49, -10.32, 28.71], [-4.72, -5.18, 27.84], [-2.17, -3.92, 26.99], [3.94, -9.16, 26.12], [2.91, -11.77, 25.25], [-1.76, -2.74, 24.36], [-2.73, -5.26, 23.48], [3.47, -10.63, 22.4], [2.32, -8.08, 21.78], [-1.13, -3.93, 20.65], [-0.87, -10.93, 33.74], [1.53, -9.98, 33.13], [0.47, -7.58, 32.15], [-0.56, -10.19, 31.23], [1.98, -8.94, 30.45], [0.94, -11.58, 29.58], [-0.09, -9.03, 28.71], [-1.13, -11.66, 27.84], [1.41, -10.4, 26.99], [0.41, -7.86, 26.12], [-0.63, -10.47, 25.3], [1.94, -9.26, 24.31], [0.85, -11.71, 23.47], [-0.23, -9.21, 22.6], [-1.19, -6.7, 21.91], [1.11, -10.51, 20.83], [6.3, -8.34, 33.74], [-5.64, -7.39, 33.13], [0.47, -12.76, 32.15], [6.62, -7.59, 31.23], [-5.19, -6.34, 30.45], [0.94, -1.21, 29.58], [-0.09, -14.21, 28.71], [-1.13, -1.3, 27.84], [-5.76, -7.8, 26.99], [0.36, -13.01, 26.12], [6.47, -7.88, 25.3], [-5.29, -6.59, 24.43], [0.84, -1.46, 23.66], [-0.12, -14.5, 22.68], [-1.34, -11.98, 21.84], [-5.64, -8.16, 21.2]], "relaxed_positions_A": [[3.63, -8.09, 6.7], [2.86, -10.37, 6.58], [-2.25, -5.65, 7.25], [-1.3, -2.54, 8.03], [1.23, -7.78, 7.82], [0.04, -4.75, 8.32], [3.61, -9.56, 9.06], [-1.18, -6.98, 9.02], [-2.39, -4.12, 9.45], [1.26, -6.29, 10.08], [6.06, -8.82, 10.19], [-0.01, -3.28, 10.76], [3.53, -8.12, 11.31], [-1.19, -5.51, 11.3], [4.78, -10.34, 11.88], [1.2, -7.38, 12.47], [1.14, -4.77, 12.49], [0.0, -1.86, 13.0], [-1.14, -4.07, 13.61], [-1.14, -6.62, 13.66], [4.78, -8.83, 14.28], [1.13, -5.94, 14.79], [3.58, -11.08, 14.83], [-0.0, -0.37, 15.38], [-1.21, -5.17, 16.01], [-1.27, -2.54, 16.02], [0.02, -7.42, 16.54], [3.64, -9.61, 17.2], [1.24, -4.47, 17.24], [-2.4, -6.61, 17.91], [-1.28, -3.67, 18.26], [5.96, -8.86, 18.35], [-0.04, -5.94, 18.94], [3.57, -10.68, 19.62], [3.63, -8.05, 19.53], [-2.78, -5.56, 20.2], [-5.94, -8.09, 6.7], [0.47, -2.6, 6.58], [2.54, -5.65, 7.25], [-3.69, -10.32, 8.03], [6.01, -7.78, 7.82], [-2.35, -12.52, 8.32], [1.21, -1.79, 9.06], [3.6, -6.98, 9.02], [2.39, -4.12, 9.45], [-1.13, -14.06, 10.08], [-3.51, -8.82, 10.19], [-2.4, -11.05, 10.76], [-6.04, -8.12, 11.31], [3.59, -5.51, 11.3], [-4.78, -10.34, 11.88], [5.98, -7.38, 12.47], [-1.25, -12.54, 12.49], [-2.39, -9.63, 13.0], [3.64, -4.07, 13.61], [3.64, -6.62, 13.66], [-4.78, -8.83, 14.28], [-1.25, -13.7, 14.78], [1.19, -3.34, 14.82], [-2.39, -8.12, 15.39], [3.57, -5.2, 15.98], [-3.62, -10.33, 15.92], [4.8, -7.44, 16.52], [1.27, -1.94, 17.05], [-1.09, -12.16, 17.1], [2.38, -6.62, 17.88], [-3.69, -11.46, 18.09], [-3.53, -8.91, 18.22], [4.87, -5.79, 18.84], [1.23, -2.96, 19.49], [-5.95, -8.21, 18.98], [3.62, -3.97, 20.36], [-1.16, -8.09, 6.7], [-1.92, -10.37, 6.58], [0.15, -13.42, 7.25], [1.09, -10.32, 8.03], [-3.56, -7.78, 7.82], [2.43, -12.52, 8.32], [-1.18, -9.56, 9.06], [-5.97, -6.98, 9.02], [-0.0, -11.89, 9.45], [-3.53, -6.29, 10.08], [1.27, -8.82, 10.19], [2.39, -11.05, 10.76], [-1.25, -8.12, 11.31], [1.2, -13.28, 11.3], [0.0, -10.34, 11.88], [-3.59, -7.38, 12.47], [-3.64, -4.77, 12.49], [2.39, -9.63, 13.0], [1.25, -11.84, 13.61], [-5.92, -6.62, 13.66], [0.0, -8.83, 14.28], [-3.63, -5.91, 14.79], [-1.18, -11.08, 14.77], [2.4, -8.12, 15.43], [1.21, -12.95, 15.98], [1.16, -10.32, 16.03], [-4.78, -7.45, 16.47], [-1.11, -9.6, 17.05], [-3.54, -4.39, 17.23], [-0.07, -14.35, 17.82], [1.16, -11.46, 18.3], [1.18, -8.9, 18.41], [-4.83, -5.94, 18.78], [-1.21, -10.74, 19.28], [-1.18, -8.13, 19.55], [0.14, -12.97, 19.99], [-0.96, -5.81, 33.87], [1.44, -4.86, 33.26], [0.37, -2.46, 32.28], [-0.65, -5.07, 31.36], [1.89, -3.82, 30.58], [0.84, -6.46, 29.71], [-0.19, -3.91, 28.84], [-1.22, -6.54, 27.97], [1.32, -5.28, 27.12], [0.25, -2.73, 26.28], [-0.77, -5.37, 25.44], [1.86, -4.12, 24.63], [0.8, -6.68, 23.64], [-0.18, -4.12, 23.01], [-1.23, -1.58, 22.01], [1.31, -5.43, 21.15], [-4.55, -9.7, 33.87], [-2.15, -8.74, 33.26], [-3.21, -6.35, 32.28], [-4.24, -8.95, 31.36], [-1.7, -7.7, 30.58], [-2.75, -10.34, 29.71], [-3.77, -7.79, 28.84], [-4.81, -10.43, 27.97], [-2.27, -9.16, 27.12], [-3.3, -6.59, 26.23], [-4.33, -9.22, 25.44], [-1.76, -7.94, 24.53], [-2.75, -10.54, 23.75], [-3.8, -7.91, 22.8], [-4.96, -5.47, 21.88], [-2.49, -9.37, 21.24], [2.62, -7.11, 33.87], [5.03, -6.15, 33.26], [-3.21, -11.53, 32.28], [2.94, -6.36, 31.36], [-1.7, -12.88, 30.58], [4.43, -7.75, 29.71], [3.4, -5.2, 28.84], [2.37, -7.84, 27.97], [4.91, -6.57, 27.12], [-3.27, -11.79, 26.28], [2.84, -6.66, 25.42], [-1.76, -13.18, 24.52], [4.33, -8.05, 23.66], [3.3, -5.47, 22.83], [2.33, -2.9, 22.23], [4.95, -6.88, 21.26], [2.62, -12.29, 33.87], [-2.15, -3.56, 33.26], [3.96, -8.94, 32.28], [2.94, -11.54, 31.36], [-1.7, -2.52, 30.58], [-2.75, -5.16, 29.71], [3.4, -10.38, 28.84], [-4.81, -5.25, 27.97], [-2.27, -3.98, 27.12], [3.85, -9.21, 26.25], [2.83, -11.83, 25.39], [-1.84, -2.79, 24.5], [-2.79, -5.25, 23.55], [3.41, -10.63, 22.47], [2.32, -8.08, 21.88], [-1.11, -3.89, 20.73], [-0.96, -10.99, 33.87], [1.44, -10.04, 33.26], [0.37, -7.64, 32.28], [-0.65, -10.25, 31.36], [1.89, -9.0, 30.58], [0.84, -11.64, 29.71], [-0.19, -9.09, 28.84], [-1.22, -11.72, 27.97], [1.32, -10.46, 27.12], [0.31, -7.92, 26.23], [-0.72, -10.53, 25.4], [1.87, -9.31, 24.44], [0.81, -11.74, 23.56], [-0.25, -9.21, 22.7], [-1.28, -6.7, 21.98], [1.09, -10.53, 20.92], [6.21, -8.4, 33.87], [-5.74, -7.45, 33.26], [0.37, -12.82, 32.28], [6.53, -7.66, 31.36], [-5.28, -6.41, 30.58], [0.84, -1.28, 29.71], [-0.19, -14.27, 28.84], [-1.22, -1.36, 27.97], [-5.86, -7.87, 27.12], [0.29, -13.07, 26.23], [6.4, -7.93, 25.42], [-5.35, -6.64, 24.52], [0.75, -1.52, 23.78], [-0.2, -14.49, 22.79], [-1.38, -11.98, 21.92], [-5.86, -8.24, 21.34]], "largest_force_eV_per_A": 0.036}, "notes_on_the_results": {"warnings": ["The joined cell has rearranged, moving an atom of Si in NbSi₂ by 1.8 Å and an atom of Ga in NbGa₃ by 1.4 Å, and another search could end elsewhere."]}, "run_times": ["structure search with the learned potential PET-MAD and D3 (204 atoms): 859 s on 16 vCPUs (AMD EPYC).", "r²SCAN+rVV10 relaxation of a slab in our DFT code, 7 runs (96 to 204 atoms): 124 to 1,844 s each on 16 vCPUs (AMD EPYC, Intel Xeon).", "r²SCAN+rVV10 single point of a slab in our DFT code, 3 runs (204 atoms): 298 to 847 s each on 60 vCPUs (Intel Xeon).", "r²SCAN+rVV10 single point of a slab in our DFT code, 4 runs (96 to 108 atoms): 76 to 203 s each on 16 vCPUs (AMD EPYC, Intel Xeon)."]}